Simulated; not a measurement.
{"formula": "Zn8TeSe7", "space_group": "F-43m", "property": "lattice thermal conductivity", "of": {"temperature_K": 600}, "method": {"name": "the phonons' Boltzmann equation with three-phonon, four-phonon and isotope scattering, and wave-like tunnelling between branches, on forces from r²SCAN", "program": "The DFT code, phono3py 4.13 and FourPhonon 1.3, with our own scripts for the force constants", "known_error": "In our test of r²SCAN near 300 K on 44 crystals that are bonded in three dimensions, it lay typically 13% above single crystals' measured values and 50% above polycrystals', and one in ten was off by a factor of 2."}, "notes": ["The conductivity is the ordered model's. Scattering by disorder is left out, so the disordered alloy's may be several times lower, above all where it mixes unlike masses.", "The conductivity is a mean over directions, for the perfect lattice as it is at 0 K, whether or not that survives to this temperature.", "The force constants were fitted to the forces in 54 randomly displaced supercells, with Born charges found by perturbation theory with r²SCAN.", "The strongest bonds set the cubic forces' share, which says little of a loosely held atom.", "The carriers' medians are weighted by the heat that each mode carries, and that of the free path needn't be the product of the other two. These medians follow whichever modes still carry the heat, so more scattering can raise them.", "Branches are counted from the lowest at each wavevector.", "The phonons' mesh has 343 wavevectors, and a listed mode's share of the heat is that of all its equivalent wavevectors together. The modes nearest Γ also stand for the longer waves that the mesh misses, so their shares, and those of the lowest frequencies, depend on the mesh. The four-phonon rates are sampled at random, so the lifetime and share of a mode that is scattered mostly that way can be far off.", "Tunnelling between branches is in the conductivity, and is left out of the shares of the heat and of the medians. Tunnelling isn't calculated again for any figure in grains, with one isotope or without four-phonon scattering.", "The grains' walls are taken to scatter every phonon.", "This cell is nearly made up of copies of a smaller one, whose branches it folds together, so tunnelling's share isn't settled. In our test, on structures that a learned potential relaxed and with its forces, practically pure MgO, Si and AlN in cells of 16 to 64 atoms got 11 to 25% less conductivity than in their own cells, and up to 22% of it counted as tunnelling, against under 1%.", "Wavevectors q are in the reciprocal axes of the conventional cell.", "The values leave out spin–orbit coupling.", "The remaining notes are on the crystal's structure and ground state.", "The gap in r²SCAN is typically 20 to 30% too narrow, by our tests.", "With spin–orbit coupling a gap in r²SCAN is usually too narrow, so it needn't be nearer the real one than the gap without."], "values": {"conductivity_W_per_m_K": 6.0, "isotopically_pure_conductivity_W_per_m_K": 6.2, "conductivity_in_100_nm_grains_W_per_m_K": 3.6, "lattice_thermal_diffusivity_mm2_per_s": 3.5, "isochoric_heat_capacity_MJ_per_m3_K": 1.74, "heat_carriers": {"median_free_path_nm": 73, "median_speed_km_per_s": 2.1, "median_lifetime_ps": 27, "percent_of_heat_capacity_that_carries_half_the_heat": 1.0}, "frequency_below_which_heat_is_carried_cm-1": {"50%": 40, "90%": 95}, "percent_of_heat_by_frequency_cm-1": {"0 to 20": 10, "20 to 40": 39, "40 to 60": 25, "60 to 80": 11, "80 to 100": 8, "100 to 120": 2, "120 to 140": 1, "over 140": 4}, "percent_of_heat_by_branch": {"1": 27, "2": 21, "3": 21, "4": 2, "5": 3, "6": 1, "7 to 48": 25}, "modes_that_carry_the_most_heat": [{"branch": 3, "at": "q = (2/7, 0, 0)", "equivalent_wavevectors": 6, "frequency_cm-1": 33, "speed_km_per_s": 4.0, "lifetime_ps": 77, "percent_of_heat": 7.0}, {"branch": 3, "at": "q = (1/7, 1/7, 1/7)", "equivalent_wavevectors": 8, "frequency_cm-1": 34, "speed_km_per_s": 4.6, "lifetime_ps": 40, "percent_of_heat": 7.0}, {"branch": 2, "at": "q = (1/7, 1/7, 1/7)", "equivalent_wavevectors": 8, "frequency_cm-1": 15, "speed_km_per_s": 2.0, "lifetime_ps": 160, "percent_of_heat": 5.1}, {"branch": 1, "at": "q = (1/7, 1/7, 1/7)", "equivalent_wavevectors": 8, "frequency_cm-1": 15, "speed_km_per_s": 2.0, "lifetime_ps": 160, "percent_of_heat": 5.1}, {"branch": 1, "at": "q = (3/7, 1/7, 1/7)", "equivalent_wavevectors": 24, "frequency_cm-1": 31, "speed_km_per_s": 2.4, "lifetime_ps": 42, "percent_of_heat": 4.2}, {"branch": 3, "at": "q = (2/7, 2/7, 0)", "equivalent_wavevectors": 12, "frequency_cm-1": 50, "speed_km_per_s": 4.0, "lifetime_ps": 26, "percent_of_heat": 4.0}, {"branch": 2, "at": "q = (3/7, 1/7, 1/7)", "equivalent_wavevectors": 24, "frequency_cm-1": 32, "speed_km_per_s": 2.1, "lifetime_ps": 44, "percent_of_heat": 3.5}, {"branch": 2, "at": "q = (2/7, 0, 0)", "equivalent_wavevectors": 6, "frequency_cm-1": 21, "speed_km_per_s": 2.5, "lifetime_ps": 89, "percent_of_heat": 3.2}], "heat_capacity_weighted_anharmonic_linewidth_percent_of_frequency": 2.7, "that_linewidth_without_four_phonon_scattering_percent": 1.3, "cubic_forces_at_classical_thermal_displacements_percent_of_harmonic": 29, "four_phonon_percent_of_heat_carrying_phonons_scattering": 25, "tunnelling_percent_of_conductivity": null}, "structure": {"cell": {"a": 11.449}, "sites": [["Zn", "16e", 0.1299, 0.1299, 0.1299], ["Zn", "16e", 0.6247, 0.6247, 0.6247], ["Te", "4a", 0, 0, 0], ["Se", "4b", 0.5, 0.5, 0.5], ["Se", "24g", 0.5005, 0.25, 0.25]], "relaxed_in": "r²SCAN", "starting_structure": "an ordered model of a disordered alloy, made by putting other elements into a structure from the Materials Project or the Crystallography Open Database and relaxing it with the learned potential PET-OMat"}, "ground_state": {"method": "r²SCAN", "program": "dft", "energy_above_hull_meV_per_atom": 13, "magnetic_order": "none"}, "notes_on_the_results": {"notes": ["The conductivity would be 36% higher without four-phonon scattering, and 1% lower in the relaxation-time approximation.", "Our own correction for the longest sound waves, which phono3py's mesh samples poorly, gives 14% of the conductivity.", "A separate calculation of its harmonic spectrum, by frozen waves, found no imaginary mode at its own wavevectors."]}, "run_times": {"this_property": ["Drawing of randomly displaced supercells: 1 s on 4 vCPUs (AMD EPYC).", "r²SCAN single point, 6 runs (48 atoms, 4 k-points): 16 to 26 s each on 4 vCPUs (AMD EPYC), summing to 2.3 min.", "r²SCAN single point, 52 runs: from 12 s (48 atoms, 2×2×2 k-mesh) to 55 s (80 atoms, 12 k-points) on 16 vCPUs (AMD EPYC), summing to 20 min.", "r²SCAN DFPT permittivity and Born charges with their ground state (16 atoms, 4×4×4 k-mesh, 4×4×4 k-mesh for the density and further k-points of its own for the field's response): 33 s on 16 vCPUs (AMD EPYC).", "phono3py and FourPhonon, phonon Boltzmann transport with three-phonon scattering and randomly sampled four-phonon processes, after a fit of force constants to given forces (16 atoms, 343 three-phonon q-points): 44 s on 16 vCPUs (Intel Xeon).", "Together these used 6.0 vCPU-hours."]}}